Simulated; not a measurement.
{"formula": "Ni2TiGa", "space_group": "Fm-3m", "property": "relaxed structure and ground state", "method": {"name": "r²SCAN+rVV10", "program": "dft", "in_general": "The crystal is relaxed with density functional theory in a plane-wave PAW code, using r²SCAN+rVV10, with spin. That is r²SCAN, a meta-GGA functional, with the nonlocal rVV10 term for dispersion forces. DFT starts from a learned potential's guess (PET-MAD or PET-OMat) where that lies near the starting structure, and from the starting structure too where the guess goes far. A few collinear magnetic orders are tried wherever a moment survives, and the relaxation keeps the starting symmetry unless such an order lowers it. All this is at 0 K, for perfectly ordered crystals, without zero-point energy, spin–orbit coupling or a Hubbard U."}, "values": {"volume_Å3_per_atom": 12.29, "density_g_per_cm3": 7.94, "formation_energy_eV_per_atom": -0.566, "cohesive_energy_eV_per_atom": 5.01, "band_gap_eV": 0.0, "magnetic_order": "none"}, "structure": {"cell": {"a": 5.815}, "sites": [["Ni", "8c", 0.25, 0.25, 0.25], ["Ti", "4a", 0, 0, 0], ["Ga", "4b", 0.5, 0.5, 0.5]], "relaxed_in": "r²SCAN+rVV10", "starting_structure": "a measured one from the Crystallography Open Database", "before_relaxation": {"space_group": "Fm-3m", "cell": {"a": 5.88}, "sites": [["Ni", "8c", 0.25, 0.25, 0.25], ["Ti", "4a", 0, 0, 0], ["Ga", "4b", 0.5, 0.5, 0.5]]}}, "measured": ["Measured at an unlisted temperature: a = 5.880 Å (Dopovidi Akademii Nauk Ukrains'koi RSR, page 1329, 1962; COD 1522461). The relaxed volume is 3.3% smaller."], "notes_on_the_results": {"notes": ["Relaxed Ni₂TiGa: space group Fm-3m, 4 atoms in the primitive cell, 12.29 Å³ per atom, 7.94 g/cm³", "Neighbours: Ni has 4 Ga at 2.52 Å, 4 Ti at 2.52 Å and 6 Ni at 2.91 Å. Ti has 8 Ni at 2.52 Å and 6 Ga at 2.91 Å. Ga has 8 Ni at 2.52 Å and 6 Ti at 2.91 Å.", "Formation energy: −0.566 eV per atom, from ferromagnetic fcc Ni (space group Fm-3m), ω-Ti (space group P6/mmm, lower in r²SCAN+rVV10 than its usual form) and α-Ga (space group Cmce).", "Magnetism: no moments. No lower state came from starting with parallel or opposed spins.", "Band gap (r²SCAN+rVV10): none, so it is a metal. The density of states at the Fermi level, averaged over about 0.1 eV, is 0.83 per eV per atom."]}, "run_times": {"this_calculation": ["r²SCAN+rVV10 single point, 16 runs: from 4 s (4 atoms, 6×6×6 k-mesh, spin-polarised) to 12 s (8 atoms, 432 k-points, spin-polarised, light settings) on 4 vCPUs, summing to 2.0 min.", "r²SCAN+rVV10 relaxation (4 atoms, 9×9×9 k-mesh, 5 steps): 5 s on 4 vCPUs (AMD EPYC).", "r²SCAN+rVV10 relaxation (4 atoms, 16×16×16 k-mesh, 2 steps): 6 s on 16 vCPUs (AMD EPYC).", "r²SCAN+rVV10 single point with band energies (4 atoms, 1,024 k-points, bands at 145 k-points): 5 s on 4 vCPUs (Intel Xeon).", "Together these used 10 vCPU-minutes."]}}